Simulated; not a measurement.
{"formula": "HfNiAl2", "space_group": "P4/mmm", "property": "relaxed structure and formation energy", "method": {"name": "r²SCAN", "program": "dft", "known_error": "On alloys and other crystals with few anions or none in our tests, it missed measured formation enthalpies by 0.05 eV per atom and volumes by 1.5% on average. Its competing phases and elements may have used any of our builds. Put on one zero, their energies agreed within 0.13 meV per atom in nine of ten, but about one magnetic run in fifty ended in another state."}, "notes": ["A learned potential took the relaxation's first steps, and DFT finished it. No distortion of lower symmetry was looked for, except any that an order of spins or orbitals brings, so the crystal may be unstable against one.", "The values with spin–orbit coupling rest on a further run, with no atom moved. All the others leave it out.", "The hull is built from a list of measured and predicted phases of these elements, in the same method. Most of those were relaxed by a learned potential and then loosely by DFT, which in a few left the potential's cell as it was.", "In our tests the cohesive energies of 22 transition metals missed by 0.4 eV per atom on average, and a compound carries its elements' errors in proportion.", "The states at the Fermi level are averaged over about 0.1 eV.", "The formation energy is relative to hcp Hf, ferromagnetic fcc Ni and fcc Al."], "structure": {"cell": {"a": 2.939, "c": 6.957}, "sites": [["Hf", "1a", 0, 0, 0], ["Ni", "1b", 0, 0, 0.5], ["Al", "2h", 0.5, 0.5, 0.2999]], "relaxed_in": "r²SCAN", "before_relaxation": {"source": "a calculated one from the Alexandria database", "space_group": "P4/mmm", "cell": {"a": 2.953, "c": 7.047}, "sites": [["Hf", "1a", 0, 0, 0], ["Ni", "1b", 0, 0, 0.5], ["Al", "2h", 0.5, 0.5, 0.2984]]}}, "values": {"formation_energy_eV_per_atom": -0.549, "energy_above_hull_meV_per_atom": 100, "cohesive_energy_eV_per_atom": 5.1, "band_gap_eV": 0.0, "states_at_fermi_level_per_eV_per_atom": 0.38, "unenhanced_sommerfeld_coefficient_mJ_per_K2_per_mol_of_atoms": 0.89, "density_g_per_cm3": 8.04, "volume_Å3_per_atom": 15.02, "magnetic_order": "none", "formation_energy_with_spin_orbit_eV_per_atom": -0.548, "band_gap_with_spin_orbit_eV": 0.0, "states_at_fermi_level_with_spin_orbit_per_eV_per_atom": 0.38, "dimensions_of_bonding": 3, "is_polar": false, "nearest_neighbours_Å": {"Ni–Al": 2.5, "Hf–Hf": 2.94}, "neighbours": {"Hf": "4 Hf at 2.94 Å and 8 Al at 2.94 Å [cuboctahedron]", "Ni": "8 Al at 2.50 Å [cube]", "Al": "4 Ni at 2.50 Å, 5 Al (1 at 2.78 and 4 at 2.94 Å) and 4 Hf at 2.94 Å"}, "shortest_distances_of_other_pairs_Å": {"Ni–Ni": 2.94, "Hf–Ni": 3.48}, "lowest_mixture_of_other_formulas": [{"formula": "Hf6Ni7Al16", "space_group": "Fm-3m", "share_of_atoms": 0.659, "formation_energy_eV_per_atom": -0.652, "structure_is_by_analogy": true}, {"formula": "HfNiAl", "space_group": "P-62m", "share_of_atoms": 0.25, "formation_energy_eV_per_atom": -0.674, "structure_is_from": "the Materials Project"}, {"formula": "Hf4NiAl7", "space_group": "Pm", "share_of_atoms": 0.091, "formation_energy_eV_per_atom": -0.561, "structure_is_from": "our own calculations"}], "energy_above_that_mixture_meV_per_atom": 100}, "notes_on_the_results": {"notes": ["Another structure of this formula, one from Alexandria in space group Cmcm, lies 80 meV per atom below the crystal. That structure has a formation energy of −0.629 eV per atom and 15.3 Å³ per atom, and is listed with 8 atoms in its primitive cell. On its own mesh of k-points, that structure's gap is zero in r²SCAN.", "No lower state came from starting with parallel or opposed spins."]}, "run_times": {"relaxation_and_ground_state": ["The learned potential PET-OMat, first guess at the structure, which DFT may not use (4 atoms): 8 s on 4 vCPUs (AMD EPYC).", "r²SCAN single point, 9 runs: from 6 s (4 atoms, 576 k-points, light settings) to 18 s (8 atoms, 288 k-points, spin-polarised, light settings) on 4 vCPUs (Intel Xeon), summing to 1.8 min.", "r²SCAN relaxation (4 atoms, 600 k-points, 5 steps): 10 s on 4 vCPUs (Intel Xeon).", "r²SCAN relaxation (4 atoms, 3,388 k-points, 5 steps): 8 s on 16 vCPUs (Intel Xeon).", "r²SCAN single point with band energies (4 atoms, 726 k-points, bands at 325 k-points): 10 s on 4 vCPUs (Intel Xeon).", "r²SCAN single point with density of states (4 atoms, 2,250 k-points): 11 s on 4 vCPUs (Intel Xeon).", "r²SCAN+SOC single point with density of states (4 atoms, 2,250 k-points): 11 s on 16 vCPUs (Intel Xeon).", "Together these used 15 vCPU-minutes."]}}